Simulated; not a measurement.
{"formula": "Sc3RhS6", "space_group": "R-3", "property": "relaxed structure and formation energy", "method": {"name": "r²SCAN", "program": "dft", "known_error": "On compounds other than oxides and halides in our tests, it missed measured formation enthalpies by 0.06 eV per atom and volumes by 1.6% on average. Its competing phases and elements may have used any of our builds. Put on one zero, their energies agreed within 0.13 meV per atom in nine of ten, but about one magnetic run in fifty ended in another state."}, "notes": ["A learned potential took the relaxation's first steps, and DFT finished it. No distortion of lower symmetry was looked for, except any that an order of spins or orbitals brings, so the crystal may be unstable against one.", "The hull is built from a list of measured and predicted phases of these elements, in the same method. Most of those were relaxed by a learned potential and then loosely by DFT, which in a few left the potential's cell as it was.", "In our tests the cohesive energies of 22 transition metals missed by 0.4 eV per atom on average, and a compound carries its elements' errors in proportion.", "A label such as Sc1 counts that element's sites, in the structure's order.", "The formation energy is relative to hcp Sc (ferromagnetic in r²SCAN, unlike the real metal; the moments lower that metal by about 40 meV per Sc atom), fcc Rh and orthorhombic S₈.", "Our list of phases has no other structure of this formula, so none was compared."], "values": {"formation_energy_eV_per_atom": -1.71, "energy_above_hull_meV_per_atom": 94, "cohesive_energy_eV_per_atom": 5.24, "band_gap_eV": 0.89, "gap_is_direct": false, "least_direct_gap_eV": 1.1, "density_g_per_cm3": 3.61, "volume_Å3_per_atom": 19.79, "magnetic_order": "none", "dimensions_of_bonding": 3, "is_polar": false, "nearest_neighbours_Å": {"Rh–S": 2.41, "Sc–S": 2.56}, "neighbours": {"Sc1": "6 S at 2.57 Å [ScS₆ octahedron]", "Sc2": "6 S (3 at 2.56 and 3 at 2.59 Å) and 1 Rh at 3.06 Å [ScS₆ octahedron, angles 83 to 101°]", "Rh": "6 S at 2.41 Å and 2 Sc at 3.06 Å [RhS₆ octahedron]", "S": "1 Rh at 2.41 Å and 3 Sc (1 at 2.56, 1 at 2.57 and 1 at 2.59 Å)"}, "shortest_distances_of_other_pairs_Å": {"Sc–Sc": 3.69}, "lowest_mixture_of_other_formulas": [{"formula": "Sc2S3", "space_group": "Fddd", "share_of_atoms": 0.75, "formation_energy_eV_per_atom": -2.197, "structure_is_from": "the Materials Project"}, {"formula": "Rh2S3", "space_group": "Pbcn", "share_of_atoms": 0.25, "formation_energy_eV_per_atom": -0.626, "structure_is_from": "the Materials Project"}], "energy_above_that_mixture_meV_per_atom": 94}, "structure": {"cell": {"a": 6.384, "c": 16.825}, "sites": [["Sc", "3a", 0, 0, 0], ["Sc", "6c", 0, 0, 0.3183], ["Rh", "3b", 0, 0, 0.5], ["S", "18f", 0.0146, 0.3164, 0.582]], "relaxed_in": "r²SCAN", "before_relaxation": {"source": "a calculated one from the Alexandria database", "space_group": "R-3", "cell": {"a": 6.393, "c": 16.897}, "sites": [["Sc", "3a", 0, 0, 0], ["Sc", "6c", 0, 0, 0.3198], ["Rh", "3b", 0, 0, 0.5], ["S", "18f", 0.0138, 0.3179, 0.5818]]}}, "notes_on_the_results": {"notes": ["Through its 6 S, Sc1 shares edges with 6 Sc, and corners with 6 Rh. Through its 6 S, Sc2 shares a face with 1 Rh, edges with 6 Sc, and corners with 3 Rh. Through its 6 S, Rh shares faces with 2 Sc, and corners with 12 Sc.", "No moments survive from a start with parallel spins.", "The band gap is indirect, from Γ to the zone-boundary point k = (0, 0.5, 1). The least direct gap lies at Γ. Here k is in the reciprocal axes of the conventional cell.", "At its size, the gap in r²SCAN is typically 20 to 40% too narrow, by our tests, and can be under half the real one."]}, "run_times": {"relaxation_and_ground_state": ["The learned potential PET-MAD, first guess at the structure, which DFT may not use (10 atoms): 10 s on 4 vCPUs (AMD EPYC).", "r²SCAN single point, 2 runs (10 atoms): 8 s (4×4×4 k-mesh, spin-polarised) and 13 s (6×6×6 k-mesh) on 4 vCPUs (AMD EPYC).", "r²SCAN relaxation (10 atoms, 98 k-points, 4 steps): 7 s on 16 vCPUs (AMD EPYC).", "r²SCAN single point with band energies (10 atoms, 5×5×5 k-mesh, bands at 145 k-points): 7 s on 16 vCPUs (AMD EPYC).", "r²SCAN single point with band energies (10 atoms, 5×5×5 k-mesh, bands at 40 k-points): 11 s on 4 vCPUs (AMD EPYC).", "Together these used 6.5 vCPU-minutes."]}}